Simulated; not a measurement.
{"formula": "TaNbFe2Sb2", "space_group": "Pm", "property": "relaxed structure and formation energy", "method": {"name": "r²SCAN", "program": "dft", "known_error": "On compounds other than oxides and halides in our tests, it missed measured formation enthalpies by 0.06 eV per atom and volumes by 1.6% on average. Its competing phases and elements may have used any of our builds. Put on one zero, their energies agreed within 0.13 meV per atom in nine of ten, but about one magnetic run in fifty ended in another state."}, "notes": ["A learned potential took the relaxation's first steps, and DFT finished it. No distortion of lower symmetry was looked for, except any that an order of spins or orbitals brings, so the crystal may be unstable against one.", "The values with spin–orbit coupling rest on a further run, with no atom moved. All the others leave it out.", "The hull is built from a list of measured and predicted phases of these elements, in the same method. Most of those were relaxed by a learned potential and then loosely by DFT, which in a few left the potential's cell as it was.", "In our tests the cohesive energies of 22 transition metals missed by 0.4 eV per atom on average, and a compound carries its elements' errors in proportion.", "A label such as Ta1 counts that element's sites, in the structure's order.", "Our list of phases has no other structure of this formula, so none was compared.", "r²SCAN puts the magnetic metals Cr, Fe and Co too low in energy beside many of their compounds, so one that has been made can seem unstable, most of all where that element is among its competing phases. In our tests, the formation energies of CoSb, Co₂P, Zr₂Co, HfCo₂, FeGe, FeSi and Cr₃Si lay about 0.1 to 0.2 eV per atom above measured ones, but those of Pt's alloys with Cr or Fe (CrPt₃, FePt, FePt₃ and Fe₃Pt) lay about as far below."], "caution": "Some of these results are doubtful; see the notes after them.", "structure": {"cell": {"a": 8.371, "b": 4.185, "c": 12.556, "beta": 109.47}, "sites": [["Ta", "1a", 0, 0, 0], ["Ta", "1a", 0.25, 0, 0.5], ["Ta", "1a", 0.5, 0, 0], ["Ta", "1b", 0.125, 0.5, 0.75], ["Nb", "1a", 0.75, 0, 0.5], ["Nb", "1b", 0.375, 0.5, 0.25], ["Nb", "1b", 0.6251, 0.5, 0.7501], ["Nb", "1b", 0.875, 0.5, 0.25], ["Fe", "1a", 0.1876, 0, 0.8751], ["Fe", "1a", 0.4371, 0, 0.3751], ["Fe", "1a", 0.6877, 0, 0.8753], ["Fe", "1a", 0.9381, 0, 0.3752], ["Fe", "1b", 0.0623, 0.5, 0.1246], ["Fe", "1b", 0.3121, 0.5, 0.625], ["Fe", "1b", 0.5622, 0.5, 0.1245], ["Fe", "1b", 0.8131, 0.5, 0.6252], ["Sb", "1a", 0.1249, 0, 0.2499], ["Sb", "1a", 0.3746, 0, 0.75], ["Sb", "1a", 0.6248, 0, 0.2497], ["Sb", "1a", 0.8757, 0, 0.7503], ["Sb", "1b", 0.0006, 0.5, 0.5003], ["Sb", "1b", 0.2499, 0.5, 0.9997], ["Sb", "1b", 0.4995, 0.5, 0.5001], ["Sb", "1b", 0.75, 0.5, 0]], "relaxed_in": "r²SCAN", "before_relaxation": {"source": "a calculated one from the Open Quantum Materials Database", "space_group": "Pm", "cell": {"a": 8.418, "b": 4.209, "c": 12.626, "beta": 109.47}, "sites": [["Ta", "1a", 0, 0, 0], ["Ta", "1a", 0.25, 0, 0.5], ["Ta", "1a", 0.5001, 0, 0.0001], ["Ta", "1b", 0.125, 0.5, 0.75], ["Nb", "1a", 0.75, 0, 0.5], ["Nb", "1b", 0.3751, 0.5, 0.2501], ["Nb", "1b", 0.625, 0.5, 0.75], ["Nb", "1b", 0.875, 0.5, 0.25], ["Fe", "1a", 0.1875, 0, 0.875], ["Fe", "1a", 0.4373, 0, 0.3751], ["Fe", "1a", 0.6876, 0, 0.8752], ["Fe", "1a", 0.9379, 0, 0.3752], ["Fe", "1b", 0.0624, 0.5, 0.1248], ["Fe", "1b", 0.3122, 0.5, 0.6249], ["Fe", "1b", 0.5624, 0.5, 0.1247], ["Fe", "1b", 0.8129, 0.5, 0.6251], ["Sb", "1a", 0.125, 0, 0.25], ["Sb", "1a", 0.3749, 0, 0.75], ["Sb", "1a", 0.625, 0, 0.25], ["Sb", "1a", 0.8751, 0, 0.75], ["Sb", "1b", 0.0001, 0.5, 0.5], ["Sb", "1b", 0.25, 0.5, 1], ["Sb", "1b", 0.4999, 0.5, 0.5], ["Sb", "1b", 0.75, 0.5, 0]]}}, "values": {"formation_energy_eV_per_atom": -0.223, "energy_above_hull_meV_per_atom": 0, "cohesive_energy_eV_per_atom": 5.02, "band_gap_eV": 0.84, "gap_is_direct": false, "least_direct_gap_eV": 1.03, "density_g_per_cm3": 10.07, "volume_Å3_per_atom": 17.28, "magnetic_order": "none", "formation_energy_with_spin_orbit_eV_per_atom": -0.219, "band_gap_with_spin_orbit_eV": 0.83, "least_direct_gap_with_spin_orbit_eV": 1.02, "dimensions_of_bonding": 3, "is_polar": true, "nearest_neighbours_Å": {"Fe–Sb": 2.56, "Nb–Fe": 2.56, "Ta–Fe": 2.56}, "neighbours": {"Ta1, Ta2, Ta3 and Ta4": "4 Fe at 2.56 Å and 6 Sb at 2.96 Å", "Nb1, Nb2, Nb3 and Nb4": "4 Fe at 2.56 to 2.57 Å and 6 Sb at 2.96 Å", "Fe1": "4 Sb at 2.56 Å and 4 Ta at 2.56 Å", "Fe2, Fe4 and Fe8": "1 Ta at 2.56 Å, 4 Sb at 2.56 to 2.57 Å and 3 Nb at 2.56 to 2.57 Å", "Fe3, Fe5 and Fe7": "2 Ta at 2.56 Å, 4 Sb at 2.56 to 2.57 Å and 2 Nb at 2.56 to 2.57 Å", "Fe6": "4 Sb at 2.56 Å, 3 Ta at 2.56 Å and 1 Nb at 2.57 Å", "Sb1 and Sb7": "4 Fe at 2.56 to 2.57 Å, 2 Ta at 2.96 Å and 4 Nb at 2.96 Å", "Sb2 and Sb8": "4 Fe at 2.56 to 2.57 Å, 4 Ta at 2.96 Å and 2 Nb at 2.96 Å", "Sb3": "4 Fe (2 at 2.56 and 2 at 2.57 Å), 1 Ta at 2.96 Å and 5 Nb at 2.96 Å", "Sb4 and Sb5": "4 Fe at 2.56 to 2.57 Å, 3 Ta at 2.96 Å and 3 Nb at 2.96 Å", "Sb6": "4 Fe at 2.56 Å, 5 Ta at 2.96 Å and 1 Nb at 2.96 Å"}, "lowest_mixture_of_other_formulas": [{"formula": "NbFeSb", "space_group": "F-43m", "share_of_atoms": 0.5, "formation_energy_eV_per_atom": -0.256, "structure_is_from": "the Materials Project"}, {"formula": "TaFeSb", "space_group": "F-43m", "share_of_atoms": 0.5, "formation_energy_eV_per_atom": -0.189, "structure_is_by_analogy": true}], "energy_above_that_mixture_meV_per_atom": 0}, "notes_on_the_results": {"notes": ["The formation energy is relative to bcc Ta, bcc Nb, ferromagnetic bcc Fe and rhombohedral Sb.", "No moments survive from a start with parallel spins.", "The band gap is indirect, from the zone-boundary point k = (0, 0, 0.5) to the zone-boundary point k = (0, 0.5, 0.5). The least direct gap lies at a point near k = (0, 0.5, 0.42). Here k is in the reciprocal axes of the conventional cell.", "Without spin–orbit coupling, a narrow gap in r²SCAN of a compound of Sb, Te, Hg or Tl can be too wide as well as too narrow."]}, "run_times": {"relaxation_and_ground_state": ["The learned potential PET-OMat, first guess at the structure, which DFT may not use (24 atoms): 10 s on 4 vCPUs (AMD EPYC).", "r²SCAN single point, 2 runs (24 atoms): 32 s (30 k-points) and 99 s (24 k-points, spin-polarised) on 4 vCPUs (AMD EPYC).", "r²SCAN single point, 2 runs (24 atoms): 31 s (120 k-points) and 35 s (144 k-points) on 16 vCPUs (AMD EPYC).", "r²SCAN relaxation (24 atoms, 48 k-points, 4 steps): 26 s on 16 vCPUs (AMD EPYC).", "r²SCAN single point with band energies, 2 runs (24 atoms, 60 k-points): 30 s (bands at 26 k-points) and 64 s (bands at 118 k-points) on 16 vCPUs (AMD EPYC).", "r²SCAN+SOC single point with band energies (24 atoms, 30 k-points, bands at 13 k-points): 55 s on 16 vCPUs (AMD EPYC).", "Together these used 74 vCPU-minutes."]}}